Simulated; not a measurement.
{"formula": "Ni8Pt2Zn", "space_group": "C2/m", "property": "Bader charges", "method": {"name": "r²SCAN, with Bader's analysis of the density", "program": "our DFT code", "known_error": "In our tests on over 100 crystals, our DFT code's and VASP's mean charges of an element differed by 0.01 e in the median, and by about 0.3 e at most, in perchlorates, where our DFT code's match a calculation with all the electrons."}, "notes": ["Sites are numbered by element in the order of the structure's list, and are given only where an element's atoms differ by 0.05 e or more.", "A Bader charge is not an oxidation state: in a salt it's usually smaller, and in an alloy it also counts how the atoms share the space.", "Our own script averages the atoms' charges, and gives any maximum of the density on a bond between two like atoms of a non-metal or metalloid to those atoms.", "Electrons between the atoms, as in an electride, count as an atom's unless the density has a maximum there.", "The values leave out spin–orbit coupling.", "The remaining notes are on the crystal's structure and ground state.", "r²SCAN can give a metal moments that are too large, or that the real one lacks, and can choose the wrong order."], "structure": {"cell": {"a": 12.955, "b": 3.62, "c": 5.712, "beta": 106.12}, "sites": [["Ni", "4i", 0.0862, 0, 0.4525], ["Ni", "4i", 0.1768, 0, 0.9102], ["Ni", "4i", 0.3669, 0, 0.8238], ["Ni", "4i", 0.458, 0, 0.2746], ["Pt", "4i", 0.2764, 0, 0.353], ["Zn", "2a", 0, 0, 0]], "relaxed_in": "r²SCAN", "starting_structure": "a calculated one from the Alexandria database"}, "values": {"mean_charges_e": {"Ni": 0.1, "Pt": -0.55, "Zn": 0.31}, "charges_of_unlike_sites_e": {"Ni1": 0.13, "Ni2": 0.15, "Ni3": 0.09, "Ni4": 0.02}, "mean_basin_volumes_Å3": {"Ni": 10.7, "Pt": 16.2, "Zn": 10.7}}, "ground_state": {"method": "r²SCAN", "program": "our DFT code", "energy_above_hull_meV_per_atom": 62, "magnetic_order": "ferromagnetic"}, "run_times": {"this_property": ["Our DFT code, r²SCAN single point with Bader charges (11 atoms, 768 k-points, spin-polarised): 2.8 min on 16 vCPUs (Intel Xeon)."]}}